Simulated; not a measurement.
{"series": "Core levels after adsorption of the methylaluminium chlorides on 4H-SiC(0001), with one OH on each top Si atom", "what_changes": "the number of Cl", "about": "These values are gathered from the members' own records, and the series may have further members that aren't given here. A pair of members is compared in the methods that have both. The methods disagree on it if two put it in opposite orders, each by more than any stated margin, and it's otherwise too close to tell if one is within that margin. Signs are counted likewise. A percentage is null where the mean size is within the margin. Agreement between methods doesn't show that they're right.", "quantities": [{"quantity": "Al 2p3/2 binding energy from the clean face's vacuum level, in eV", "methods_and_checks": ["Plane-wave PAW DFT in VASP 6.6.1, as the difference of total energies with and without a core hole, corrected on a surface for the hole's periodic images. Each functional takes the same structure, which r²SCAN+rVV10 in our DFT code relaxed, mostly from a learned potential's proposal. Each element's binding energies are tied to one measured line, so the functionals' agreement on their size shows little, and it's their changes between members that test them. The runs have a frozen core, and on our test molecules r²SCAN's 2p shifts of Al, Si, P and S were on average 6 to 7% larger than all-electron PySCF's, by up to 0.6 eV, and some metals' were off by as large a share or more. A small shift whose initial- and final-state parts nearly cancel can be off by a larger one. A member with unlike atoms of an element gives the sort that its note names. Unless the quantity names an element, that atom can be of another element from one member to the next, as the one that binds comes first. Outside metals each face has its own zero, its vacuum level, so a change of binding energy between faces includes that of their potentials, and spectra wouldn't show it as it stands. Members can differ in their site and coverage, and their own records have the known errors."], "members": [{"member": "AlMe3", "note": "2p3/2 of Al in AlMe3, bonded to 3 C, and to O of the surface; its sort is unchecked against measurements", "r²SCAN": 77.19, "HSE06": 77.14, "PBEsol": 77.11}, {"member": "AlMe2Cl", "note": "2p3/2 of Al in AlMe2Cl, bonded to 2 C and Cl, and to O of the surface; its sort is unchecked against measurements", "r²SCAN": 78.11, "HSE06": 78.07, "PBEsol": 77.99}, {"member": "AlCl3", "note": "2p3/2 of Al in AlCl3, bonded to 3 Cl, and to 3 O of the surface; its sort is unchecked against measurements", "r²SCAN": 79.8, "HSE06": 79.75, "PBEsol": 79.49}], "agreement": {"margin": 0.1, "all methods": {"on_each_member's_sign": {"agree": 3, "disagree": 0}, "on_each_pair's_order": {"agree": 3, "disagree": 0}}, "HSE06 against r²SCAN": {"on_each_member's_sign": {"agree": 3, "disagree": 0}, "on_each_pair's_order": {"agree": 3, "disagree": 0}, "mean_difference": -0.0467, "mean_absolute_difference_as_percent_of_the_mean_size": 0.1, "mean_absolute_difference_in_changes_between_members_as_percent_of_their_mean_size": 0.4}, "PBEsol against r²SCAN": {"on_each_member's_sign": {"agree": 3, "disagree": 0}, "on_each_pair's_order": {"agree": 3, "disagree": 0}, "mean_difference": -0.17, "mean_absolute_difference_as_percent_of_the_mean_size": 0.2, "mean_absolute_difference_in_changes_between_members_as_percent_of_their_mean_size": 8.8}}}, {"quantity": "shift of the named atom's line from the free molecule's, in eV", "methods_and_checks": ["Plane-wave PAW DFT in VASP 6.6.1, as the difference of total energies with and without a core hole, corrected on a surface for the hole's periodic images. Each functional takes the same structure, which r²SCAN+rVV10 in our DFT code relaxed, mostly from a learned potential's proposal. Each element's binding energies are tied to one measured line, so the functionals' agreement on their size shows little, and it's their changes between members that test them. The runs have a frozen core, and on our test molecules r²SCAN's 2p shifts of Al, Si, P and S were on average 6 to 7% larger than all-electron PySCF's, by up to 0.6 eV, and some metals' were off by as large a share or more. A small shift whose initial- and final-state parts nearly cancel can be off by a larger one. A member with unlike atoms of an element gives the sort that its note names. Unless the quantity names an element, that atom can be of another element from one member to the next, as the one that binds comes first. Outside metals each face has its own zero, its vacuum level, so a change of binding energy between faces includes that of their potentials, and spectra wouldn't show it as it stands. Members can differ in their site and coverage, and their own records have the known errors."], "members": [{"member": "AlMe3", "note": "2p3/2 of Al in AlMe3, bonded to 3 C, and to O of the surface; counted from free AlMe3's Al bonded to 3 C; its sort is unchecked against measurements", "r²SCAN": -2.15, "HSE06": -2.17, "PBEsol": -2.2}, {"member": "AlMe2Cl", "note": "2p3/2 of Al in AlMe2Cl, bonded to 2 C and Cl, and to O of the surface; counted from free AlMe2Cl's Al bonded to 2 C and Cl; its sort is unchecked against measurements", "r²SCAN": -2.34, "HSE06": -2.36, "PBEsol": -2.38}, {"member": "AlCl3", "note": "2p3/2 of Al in AlCl3, bonded to 3 Cl, and to 3 O of the surface; counted from free AlCl3's Al bonded to 3 Cl; its sort is unchecked against measurements", "r²SCAN": -2.84, "HSE06": -2.89, "PBEsol": -2.92}], "agreement": {"margin": 0.1, "all methods": {"on_each_member's_sign": {"agree": 3, "disagree": 0}, "on_each_pair's_order": {"agree": 3, "disagree": 0}}, "HSE06 against r²SCAN": {"on_each_member's_sign": {"agree": 3, "disagree": 0}, "on_each_pair's_order": {"agree": 3, "disagree": 0}, "mean_difference": -0.03, "mean_absolute_difference_as_percent_of_the_mean_size": 1.2, "mean_absolute_difference_in_changes_between_members_as_percent_of_their_mean_size": 4.3}, "PBEsol against r²SCAN": {"on_each_member's_sign": {"agree": 3, "disagree": 0}, "on_each_pair's_order": {"agree": 3, "disagree": 0}, "mean_difference": -0.0567, "mean_absolute_difference_as_percent_of_the_mean_size": 2.3, "mean_absolute_difference_in_changes_between_members_as_percent_of_their_mean_size": 5.8}}}, {"quantity": "C 1s binding energy from the clean face's vacuum level, in eV", "methods_and_checks": ["Plane-wave PAW DFT in VASP 6.6.1, as the difference of total energies with and without a core hole, corrected on a surface for the hole's periodic images. Each functional takes the same structure, which r²SCAN+rVV10 in our DFT code relaxed, mostly from a learned potential's proposal. Each element's binding energies are tied to one measured line, so the functionals' agreement on their size shows little, and it's their changes between members that test them. The runs have a frozen core, and on our test molecules r²SCAN's 2p shifts of Al, Si, P and S were on average 6 to 7% larger than all-electron PySCF's, by up to 0.6 eV, and some metals' were off by as large a share or more. A small shift whose initial- and final-state parts nearly cancel can be off by a larger one. A member with unlike atoms of an element gives the sort that its note names. Unless the quantity names an element, that atom can be of another element from one member to the next, as the one that binds comes first. Outside metals each face has its own zero, its vacuum level, so a change of binding energy between faces includes that of their potentials, and spectra wouldn't show it as it stands. Members can differ in their site and coverage, and their own records have the known errors."], "members": [{"member": "AlMe3", "note": "1s of C in AlMe3, bonded to 3 H and Al; its sort is unchecked against measurements", "r²SCAN": 287.59, "HSE06": 287.62, "PBEsol": 287.69}, {"member": "AlMe2Cl", "note": "1s of C in AlMe2Cl, bonded to 3 H and Al; its sort is unchecked against measurements", "r²SCAN": 287.56, "HSE06": 287.6, "PBEsol": 287.67}], "agreement": {"margin": 0.1, "all methods": {"on_each_member's_sign": {"agree": 2, "disagree": 0}, "on_each_pair's_order": {"agree": 0, "disagree": 0, "too_close_to_tell": 1}}, "HSE06 against r²SCAN": {"on_each_member's_sign": {"agree": 2, "disagree": 0}, "on_each_pair's_order": {"agree": 0, "disagree": 0, "too_close_to_tell": 1}, "mean_difference": 0.035, "mean_absolute_difference_as_percent_of_the_mean_size": 0.0, "mean_absolute_difference_in_changes_between_members_as_percent_of_their_mean_size": null}, "PBEsol against r²SCAN": {"on_each_member's_sign": {"agree": 2, "disagree": 0}, "on_each_pair's_order": {"agree": 0, "disagree": 0, "too_close_to_tell": 1}, "mean_difference": 0.105, "mean_absolute_difference_as_percent_of_the_mean_size": 0.0, "mean_absolute_difference_in_changes_between_members_as_percent_of_their_mean_size": null}}}, {"quantity": "Cl 2p3/2 binding energy from the clean face's vacuum level, in eV", "methods_and_checks": ["Plane-wave PAW DFT in VASP 6.6.1, as the difference of total energies with and without a core hole, corrected on a surface for the hole's periodic images. Each functional takes the same structure, which r²SCAN+rVV10 in our DFT code relaxed, mostly from a learned potential's proposal. Each element's binding energies are tied to one measured line, so the functionals' agreement on their size shows little, and it's their changes between members that test them. The runs have a frozen core, and on our test molecules r²SCAN's 2p shifts of Al, Si, P and S were on average 6 to 7% larger than all-electron PySCF's, by up to 0.6 eV, and some metals' were off by as large a share or more. A small shift whose initial- and final-state parts nearly cancel can be off by a larger one. A member with unlike atoms of an element gives the sort that its note names. Unless the quantity names an element, that atom can be of another element from one member to the next, as the one that binds comes first. Outside metals each face has its own zero, its vacuum level, so a change of binding energy between faces includes that of their potentials, and spectra wouldn't show it as it stands. Members can differ in their site and coverage, and their own records have the known errors."], "members": [{"member": "AlMe2Cl", "note": "2p3/2 of Cl in AlMe2Cl, bonded to Al; its sort is unchecked against measurements", "r²SCAN": 203.23, "HSE06": 203.2, "PBEsol": 203.27}, {"member": "AlCl3", "note": "2p3/2 of Cl in AlCl3, bonded to Al; its sort is unchecked against measurements", "r²SCAN": 202.81, "HSE06": 202.78, "PBEsol": 202.89}], "agreement": {"margin": 0.1, "all methods": {"on_each_member's_sign": {"agree": 2, "disagree": 0}, "on_each_pair's_order": {"agree": 1, "disagree": 0}}, "HSE06 against r²SCAN": {"on_each_member's_sign": {"agree": 2, "disagree": 0}, "on_each_pair's_order": {"agree": 1, "disagree": 0}, "mean_difference": -0.03, "mean_absolute_difference_as_percent_of_the_mean_size": 0.0, "mean_absolute_difference_in_changes_between_members_as_percent_of_their_mean_size": 0.0}, "PBEsol against r²SCAN": {"on_each_member's_sign": {"agree": 2, "disagree": 0}, "on_each_pair's_order": {"agree": 1, "disagree": 0}, "mean_difference": 0.06, "mean_absolute_difference_as_percent_of_the_mean_size": 0.0, "mean_absolute_difference_in_changes_between_members_as_percent_of_their_mean_size": 9.5}}}]}